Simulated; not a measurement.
{"formula": "Na2UB2O7", "space_group": "C2/c", "property": "band gap", "method": {"name": "HSE06, without phonons or spin–orbit coupling, but for the values that name the coupling", "program": "dft", "known_error": ""}, "notes": ["The change that spin–orbit coupling makes to the gap is from HSE06 made self-consistent with it.", "Coordinates of k are in the reciprocal axes of the conventional cell."], "values": {"band_gap_eV": 4.06, "gap_type": "direct", "valence_top_at": "Γ", "conduction_bottom_at": "Γ", "least_direct_gap_eV": 4.06, "band_gap_with_spin_orbit_eV": 3.88, "least_direct_gap_with_spin_orbit_eV": 3.88}, "structure": {"cell": {"a": 11.518, "b": 5.017, "c": 10.866, "beta": 108.45}, "sites": [["Na", "8f", 0.0987, 0.253, 0.6682], ["U", "4c", 0.25, 0.25, 0], ["B", "8f", 0.0713, 0.2476, 0.3653], ["O", "4e", 0, 0.122, 0.25], ["O", "8f", 0.0912, 0.486, 0.87], ["O", "8f", 0.118, 0.0866, 0.4707], ["O", "8f", 0.2159, 0.3555, 0.1472]], "relaxed_in": "r²SCAN", "starting_structure": "a guess, made by putting other elements into another crystal's structure, and relaxing or resizing it with learned potentials"}, "ground_state": {"method": "r²SCAN", "program": "dft", "energy_above_hull_meV_per_atom": 0, "band_gap_eV": 2.32, "band_gap_with_spin_orbit_eV": 2.16, "magnetic_order": "none"}, "notes_on_the_results": {"notes": ["The conduction bands are as low at the zone-boundary point k = (1, 0, 0), to within 0.01 eV.", "A uranyl group also absorbs light from about 2.5 eV (Skrodzki et al., 2018, Sci. Rep. 8, 11629), by an excitation within the group, which a band gap leaves out."]}, "run_times": {"this_property": ["HSE06 single point with band energies, 2 runs (24 atoms): 49 s (15 k-points, bands at 1 k-point) and 2.2 min (36 k-points, bands at 3 k-points) on 16 vCPUs (Intel Xeon).", "HSE06+SOC single point with band energies (24 atoms, 15 k-points, bands at 1 k-point): 3.5 min on 32 vCPUs (Intel Xeon).", "Together these used 2.7 vCPU-hours."]}}